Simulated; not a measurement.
{"formula": "TaPdAl", "space_group": "I4mm", "property": "plasma frequency and Fermi velocity", "method": {"name": "r²SCAN", "program": "The DFT code and BoltzTraP2 26.3.1", "known_error": "In our tests on 28 metals, its plasma frequencies missed the measured ones by 13% in the median and were mostly too high, most of all in the magnets Fe and FeSn, at 1.7 and 2.6 times the measured."}, "notes": ["BoltzTraP2 interpolated the bands from 351 irreducible k-points. The sums over the Fermi surface are at 300 K, without spin–orbit coupling. The plasma frequency is Drude's, unscreened. All electrons are taken to have one mean free path λ, which isn't calculated. Correlations that make electrons heavier are left out."], "structure": {"cell": {"a": 2.88, "c": 11.15}, "sites": [["Ta", "2a", 0, 0, 0], ["Pd", "2a", 0, 0, 0.316], ["Al", "2a", 0, 0, 0.6726]], "relaxed_in": "r²SCAN", "starting_structure": "a calculated one from the Alexandria database"}, "values": {"plasma_frequency_eV": 4.15, "rms_fermi_velocity_1e5_m_per_s": 5.24, "resistivity_times_mean_free_path_1e-16_ohm_m2": 16.6, "lowest_plasma_frequency_eV": 3.77, "highest_plasma_frequency_eV": 4.33, "resistivity_times_mean_free_path_along_best_axis_1e-16_ohm_m2": 14.2, "resistivity_times_mean_free_path_along_worst_axis_1e-16_ohm_m2": 25.1}, "ground_state": {"method": "r²SCAN", "program": "dft", "energy_above_hull_meV_per_atom": 64, "magnetic_order": "none"}, "notes_on_the_results": {"notes": ["The plasma frequency is 4.33 eV in the ab plane and 3.77 along c, with a root mean square of 4.15. On their own k-mesh, these sums have 0.37 states per eV and atom at the Fermi level.", "The resistivity times λ is 14.2 × 10⁻¹⁶ Ω m² in the ab plane and 25.1 along c, with a harmonic mean of 16.6."]}, "run_times": {"this_property": ["r²SCAN single point with band energies, 3 runs (3 atoms, 1,125 k-points): from 10 s (bands at 161 k-points) to 15 s (bands at 320 k-points) on 4 vCPUs (AMD EPYC), summing to 36 s.", "BoltzTraP2, band interpolation and Boltzmann transport, 2 runs (3 atoms, 2 bands): 6 s (161 irreducible k-points) and 6 s (351 irreducible k-points) on 4 vCPUs (AMD EPYC).", "Together these used 3.2 vCPU-minutes."]}}